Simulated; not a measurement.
{"formula": "KBe2PuCl8", "space_group": "R-3", "property": "refractive index and optical absorption", "method": {"name": "r²SCAN+rVV10 by independent particles, moved to HSE06's gap, without excitons, local fields, phonons or spin–orbit coupling", "program": "dft", "known_error": "We have no test on magnets, and in our tests on 54 other crystals with direct gaps over 1.2 eV, it missed the refractive index measured below the gap by 3% on average."}, "notes": ["Spin–orbit coupling, which is left out, splits a partly filled f shell, and may change the gap and this spectrum markedly.", "The onsets share the error of HSE06's gap. We have no test on such magnets, and in our tests on four magnetic dioxides of actinides HSE06 missed the measured gap by 0.3 eV on average.", "Coordinates of k are in the reciprocal axes of the conventional cell.", "The remaining notes are on the crystal's structure and ground state.", "A partly filled 5f shell has several states in r²SCAN, and a calculation can end in one that is up to 0.1 eV per atom above the lowest, with another gap and another ranking of the magnetic orders.", "r²SCAN puts the filled 5f levels of plutonium too high and the empty ones too low, so the real gap may be much wider than r²SCAN's, as it was by 1.5 to 2 eV in our tests of three dioxides.", "With spin–orbit coupling a gap in r²SCAN+rVV10 is usually too narrow, so it needn't be nearer the real one than the gap without.", "r²SCAN+rVV10 can choose the wrong magnetic order, or give one to a crystal that really has none."], "caution": "Some of these results are doubtful; see the notes after them.", "values": {"refractive_index_at_long_wavelengths": 1.68, "electronic_permittivity": 2.83, "refractive_index_at_589_nm": 1.7, "refractive_index_at_589_nm_by_polarisation": {"across c": 1.7, "along c": 1.71}, "birefringence_at_long_wavelengths": 0.015, "birefringence_at_589_nm": 0.016, "abbe_number": 54, "onset_of_direct_absorption_at_1_per_μm_eV": 4.87, "onset_above_band_gap_eV": 1.26, "onset_of_direct_absorption_at_10_per_μm_eV": 6.14, "direct_absorption_at_589_nm_per_μm": 0, "efficiency_of_an_ideal_solar_cell_0.5_μm_thick_by_direct_absorption_percent": 0.2}, "structure": {"cell": {"a": 6.121, "c": 26.915}, "sites": [["K", "3a", 0, 0, 0], ["Be", "6c", 0, 0, 0.2557], ["Pu", "3b", 0, 0, 0.5], ["Cl", "6c", 0, 0, 0.3273], ["Cl", "18f", 0.0194, 0.3233, 0.7723]], "relaxed_in": "r²SCAN+rVV10", "starting_structure": "a calculated one from the Alexandria database"}, "ground_state": {"method": "r²SCAN+rVV10", "program": "dft", "energy_above_hull_meV_per_atom": 53, "magnetic_order": "ferromagnetic", "kind_of_order_is_decided_in_this_method": false}, "notes_on_the_results": {"notes": ["Every transition is moved up by 2.59 eV, which makes the least direct gap 3.61 eV, as in HSE06. That is also its band gap.", "The transition across r²SCAN+rVV10's least direct gap, at the zone-boundary point k = (0, 0.5, 1), is forbidden or nearly so: its Kane energy 2|p|²/m is under 0.01 eV. No transition at that point up to 3.0 eV higher has a mean Kane energy of 1 eV.", "Direct absorption that is under 1 per μm, but can still matter in a thick piece, begins at the least direct gap of 3.61 eV.", "Some polarisation reaches 1 per μm at 3.68 eV, and each has done so by 5.51 eV. But they don't all reach it at once until 5.92 eV. By axis, it is first reached at 3.69 eV across c and 4.85 eV along c.", "Up to 11 eV, the mean ε₂, smoothed by 0.1 eV, has peaks of 0.97 at 7.0 eV and 1.9 at 9.1 eV.", "The shift exceeds the gap that it corrects, so the strength of the absorption near the edge is uncertain. Where that absorption is strong, the index is uncertain too, even at long wavelengths. In a magnet one shift for all transitions is crude, and those within an ion's own shell, which colour many such crystals, are missing. Its magnetic order, with its orbitals, has less symmetry than the given structure, and so adds to any difference between polarisations. Domains, or warmth, would average that part out. With Pu, spin–orbit coupling could lower the edge by anything from almost nothing to about 1.2 eV, and no value from this spectrum is corrected for that. If p, d or f levels of Pu form a band edge, spin–orbit coupling mixes them, which can brighten a weak or forbidden transition, though not one that parity forbids, and can shrink the spread between polarisations. r²SCAN+rVV10 misplaces the f levels of Pu, so the transitions from or to them are unreliable.", "The order of its spins splits polarisations that the given structure makes alike, so the spread of the onsets is unsure, and the birefringence may owe something to that order.", "The remaining notes are on the crystal's structure and ground state.", "The ground state's moments on plutonium are the spins alone, without the orbital moments that spin–orbit coupling brings. The real moments on plutonium, and their order, may be quite different, or they may vanish.", "The magnetic order is undecided, since the lowest states are too close to rank with confidence.", "The gap depends on the order: in r²SCAN+rVV10 and on the same k-points, another state, with opposed spins and no net moment, has a gap that is 0.06 eV wider.", "A distortion to a lower symmetry strains the crystal by up to 0.3% and shifts atoms by up to 0.01 Å, which is averaged out in the structure that is given."]}, "run_times": {"this_property": ["HSE06 single point, 2 runs (12 atoms, 32 k-points, spin-polarised): 4.8 to 6.3 min each on 16 vCPUs (Intel Xeon).", "PBEsol+U single point, with its SCF unconverged (12 atoms, 12 k-points, spin-polarised): 42 s on 4 vCPUs (Intel Xeon).", "PBEsol+U single point, 2 runs (12 atoms, 12 k-points, spin-polarised): 14 to 37 s each on 4 vCPUs (Intel Xeon).", "PBEsol+U search for the lowest filling of the orbitals (12 atoms, 12 k-points, spin-polarised, light settings): 69 s on 4 vCPUs (Intel Xeon).", "r²SCAN+rVV10 single point with independent-particle optics, 2 runs (12 atoms, 140 k-points, spin-polarised): 3.9 min (1 k-point for the optics, 31 empty bands) and 15 min (66 empty bands, k·p interpolation between the k-points) on 16 vCPUs (Intel Xeon).", "Together these used 8.2 vCPU-hours."]}}